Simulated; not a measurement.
{"formula": "Hf2PdZn6", "space_group": "P-3m1", "property": "plasma frequency and Fermi velocity", "method": {"name": "r²SCAN", "program": "The DFT code and BoltzTraP2 26.3.1", "known_error": "In our tests on 28 metals, its plasma frequencies missed the measured ones by 13% in the median and were mostly too high, most of all in the magnets Fe and FeSn, at 1.7 and 2.6 times the measured."}, "notes": ["BoltzTraP2 interpolated the bands from 489 irreducible k-points. The sums over the Fermi surface are at 300 K, without spin–orbit coupling. The plasma frequency is Drude's, unscreened. All electrons are taken to have one mean free path λ, which isn't calculated. Correlations that make electrons heavier are left out."], "values": {"plasma_frequency_eV": 3.55, "rms_fermi_velocity_1e5_m_per_s": 3.82, "resistivity_times_mean_free_path_1e-16_ohm_m2": 16.8, "lowest_plasma_frequency_eV": 3.14, "highest_plasma_frequency_eV": 4.25, "resistivity_times_mean_free_path_along_best_axis_1e-16_ohm_m2": 12.6, "resistivity_times_mean_free_path_along_worst_axis_1e-16_ohm_m2": 20.3}, "structure": {"cell": {"a": 5.427, "c": 5.552}, "sites": [["Hf", "2d", "1/3", "2/3", 0.1356], ["Pd", "1a", 0, 0, 0], ["Zn", "6i", 0.1791, 0.8209, 0.6696]], "relaxed_in": "r²SCAN", "starting_structure": "a calculated one from the Alexandria database"}, "ground_state": {"method": "r²SCAN", "program": "dft", "energy_above_hull_meV_per_atom": 84, "magnetic_order": "none"}, "notes_on_the_results": {"notes": ["The plasma frequency is 3.14 eV in the ab plane and 4.25 along c, with a root mean square of 3.55. On their own k-mesh, these sums have 0.52 states per eV and atom at the Fermi level.", "The resistivity times λ is 20.3 × 10⁻¹⁶ Ω m² in the ab plane and 12.6 along c, with a harmonic mean of 16.8."]}, "run_times": {"this_property": ["r²SCAN single point with band energies (9 atoms, 448 k-points, bands at 76 k-points): 16 s on 4 vCPUs (AMD EPYC).", "r²SCAN single point with band energies, 4 runs (9 atoms, 448 k-points): from 6 s (bands at 162 k-points) to 25 s (bands at 320 k-points) on 16 vCPUs, summing to 61 s.", "BoltzTraP2, band interpolation and Boltzmann transport, 3 runs (9 atoms, 6 bands): from 4 s (76 irreducible k-points) to 6 s (489 irreducible k-points) on 4 vCPUs (Intel Xeon), summing to 15 s.", "Together these used 18 vCPU-minutes."]}}